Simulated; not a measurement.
{"formula": "NaLa4AuO8", "space_group": "Cmmm", "property": "band gap", "method": {"name": "HSE06, without phonons or spin–orbit coupling, but for the values that name the coupling", "program": "dft", "known_error": "In our one test on a compound with trivalent Cu, Ag or Au, the mixed-valent AgO, HSE06's gap was a few tenths of an eV narrower than the measured one, though it often overstates other metals' gaps between d levels."}, "notes": ["If this gap lies between the filled and the empty d levels of Au, excitations within that shell can absorb light far below it.", "The change that spin–orbit coupling makes to the gap is from HSE06 made self-consistent with it.", "Coordinates of k are in the reciprocal axes of the conventional cell."], "structure": {"cell": {"a": 5.859, "b": 12.353, "c": 5.86}, "sites": [["Na", "2a", 0, 0, 0], ["La", "4i", 0, 0.3504, 0], ["La", "4j", 0, 0.1508, 0.5], ["Au", "2c", 0.5, 0, 0.5], ["O", "8m", 0.25, 0.25, 0.2483], ["O", "8o", 0.2598, 0, 0.2603]], "relaxed_in": "r²SCAN", "starting_structure": "a guess, made by putting other elements into another crystal's structure, and relaxing or resizing it with learned potentials"}, "values": {"band_gap_eV": 3.72, "gap_type": "direct", "valence_top_at": "zone-boundary point k = (0.5, 0.5, 0.5)", "conduction_bottom_at": "zone-boundary point k = (0.5, 0.5, 0.5)", "least_direct_gap_eV": 3.72, "band_gap_with_spin_orbit_eV": 3.7, "least_direct_gap_with_spin_orbit_eV": 3.7}, "ground_state": {"method": "r²SCAN", "program": "dft", "energy_above_hull_meV_per_atom": 0, "band_gap_eV": 2.46, "band_gap_with_spin_orbit_eV": 2.44, "magnetic_order": "none"}, "notes_on_the_results": {"notes": ["In hindsight, the test on AgO probably shows no error of HSE06's."]}, "run_times": {"this_property": ["HSE06 single point (14 atoms, 48 k-points): 14 s on 16 vCPUs (AMD EPYC).", "HSE06 single point with band energies (14 atoms, 3×3×3 k-mesh, bands at 2 k-points): 19 s on 16 vCPUs (Intel Xeon).", "HSE06+SOC single point with band energies (14 atoms, 3×3×3 k-mesh, bands at 2 k-points): 2.4 min on 16 vCPUs (Intel Xeon).", "Together these used 47 vCPU-minutes."]}}